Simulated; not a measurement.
{"formula": "Cu3SbS3", "space_group": "P2_12_12_1", "property": "effective masses", "method": {"name": "r²SCAN without spin–orbit coupling or phonons, as the bare bands' conductivity masses, averaged over each edge's carriers at 300 K", "program": "The DFT code and BoltzTraP2 26.3.1", "known_error": "In our tests against HSE06 with spin–orbit coupling, r²SCAN's mean masses were 8% off for the electrons of 12 semiconductors and 13% off for the holes of nine, which were mostly too light."}, "notes": ["A carrier's mass is the harmonic mean over directions.", "The distance to the next band is the least at one k-point, among the states within 0.1 eV of the edge.", "Spin–orbit coupling on its heavy atoms can change the masses markedly.", "Coordinates of k are in the reciprocal axes of the conventional cell.", "The remaining notes are on the crystal's structure and ground state.", "r²SCAN puts Cu's and Ag's filled d levels too high, so such a compound's gap is typically 0.6 to 1.1 eV too narrow, and can close."], "structure": {"cell": {"a": 6.503, "b": 8.031, "c": 10.268}, "sites": [["Cu", "4a", 0.0141, 0.0757, 0.0368], ["Cu", "4a", 0.0578, 0.6692, 0.0935], ["Cu", "4a", 0.1315, 0.8685, 0.4141], ["Sb", "4a", 0.1142, 0.7267, 0.7636], ["S", "4a", 0.1, 0.3164, 0.9263], ["S", "4a", 0.0988, 0.3379, 0.5553], ["S", "4a", 0.123, 0.0498, 0.2472]], "relaxed_in": "r²SCAN", "starting_structure": "a calculated one from the Materials Project"}, "values": {"electron_mass_mₑ": 0.82, "electron_masses_by_direction_mₑ": {"along c": 0.53, "along a": 0.81, "along b": 1.9}, "electron_density_of_states_mass_mₑ": 3.0, "effective_density_of_conduction_states_at_300_K_per_cm3": 1.3e+20, "conduction_bottom_at": "zone-boundary point k = (0.5, 0, 0.5)", "distance_to_the_next_conduction_band_eV": 0.0, "hole_mass_mₑ": 1.5, "hole_masses_by_direction_mₑ": {"along c": 0.97, "along a": 1.4, "along b": 4.2}, "hole_density_of_states_mass_mₑ": 1.7, "effective_density_of_valence_states_at_300_K_per_cm3": 5.8e+19, "valence_top_at": "Γ", "distance_to_the_next_valence_band_eV": 0.0}, "ground_state": {"method": "r²SCAN", "program": "dft", "energy_above_hull_meV_per_atom": 39, "magnetic_order": "none"}, "notes_on_the_results": {"notes": ["Two bands meet at the conduction bottom."]}, "run_times": {"this_property": ["r²SCAN single point with band energies, 6 runs (28 atoms, 24 k-points): from 26 s (bands at 26 k-points) to 2.8 min (bands at 320 k-points) on 16 vCPUs (AMD EPYC), summing to 13 min.", "r²SCAN single point with band energies (28 atoms, 24 k-points, bands at 1 k-point): 40 s on 4 vCPUs (AMD EPYC).", "BoltzTraP2, band interpolation and Boltzmann transport (28 atoms, 10 bands, 650 irreducible k-points): 10 s on 4 vCPUs (Intel Xeon).", "Together these used 3.5 vCPU-hours."]}}